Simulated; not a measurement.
{"fragment": "CH3CH2CH2", "formula": "C3H7", "face": "CoAl(110)", "about": "Part of a network of reactions for the thermal atomic layer deposition of CoAl on itself. The slab was cut from the crystal at rev-vdW-DF2's lattice (a = 2.839 Å), and is 6.2 Å thick, with its lowest 50% of atoms held and Al and Co outermost. It's the face that NiAl and RhAl have lowest in rev-vdW-DF2, and its surface energy is 5% above that of CoAl's own lowest, (210), at the middle of the film's range of chemical potentials. In rev-vdW-DF2's tests of this slab with Cl, CO and an adatom, a finer k-mesh than the energies' moved an energy of adsorption by up to 0.02 eV (0.8%), a wider cell (where the site was the same) by 0.006 eV (0.3%), and more held layers by 0.04 eV (1.9%), where the percentages are of those energies' mean size. The clean slab has no moment in rev-vdW-DF2, but r²SCAN+rVV10 has a magnetic state that is 41 meV an atom lower, which isn't used.", "method": "Plane-wave PAW DFT. rev-vdW-DF2 made the structures and vibrations, from starts that learned potentials proposed, and r²SCAN+rVV10, optB88-vdW and RPBE are single points on those structures. optB88-vdW is close kin to rev-vdW-DF2, so their agreement shows little, and RPBE has no dispersion, so it binds large fragments too weakly. A star marks what is adsorbed. Each fragment is alone in its cell on a clean face, where a film that grows is crowded and rough. Energies are electronic, with no zero-point energy unless they say so. The slab is Al32Co32, with its lowest 32 atoms held, in a cell of 0.91 nm² by 25 Å, with a dipole correction. Its k-mesh is 2×2 shifted for structures and 3×3 shifted for energies, which are extrapolated from a Gaussian smearing of 0.2 eV. Each energy had a search for lower electronic states. rev-vdW-DF2's also tested for a magnet, and the other methods have spin only where it found one. Free molecules and solids were relaxed in rev-vdW-DF2 too, in cells and meshes of their own, and each method has one cutoff for them and the slab. Atoms count as bonded within 1.22 times the sum of their covalent radii plus 0.1 Å, and hollows of different stacking aren't told apart. Wavenumbers are with the slab held still, so by the reduced mass the stretch of a bond to one of its atoms is too low, by up to about half where that atom is much the lighter.", "search": "The learned potential PET-MAD relaxed 112 starts, which were made by docking it at random sites. It then tried 64 changes to the lowest. Another learned potential relaxed 144 more starts. DFT relaxed 5 of the proposed structures.", "known_errors": ["Against 9 binding energies of H, O and small molecules on Ru, Rh and Ir, derived from measurements, the mean absolute error was 0.33 eV (29% of the mean size) in rev-vdW-DF2, 0.49 (43%) in r²SCAN+rVV10, 0.33 (29%) in optB88-vdW and 0.29 (25%) in RPBE. In rev-vdW-DF2, all of them were too strong. RPBE's error is mostly that of NH₃ and two alkanes, which it binds too weakly or not at all. In rev-vdW-DF2, 7 differences between them of over 0.2 eV (0.61 on average) were 25% off, and 100% had the right sign. So rev-vdW-DF2 missed our pass mark (0.2 eV and 25%, with differences under 50% off and 85% right in sign). Trends between faces are barely tested. No measured case had a halogen, a precursor or a large ligand, or was on Mo or a compound.", "A random 75 early fragments were searched again, about three times as hard and from another seed. In rev-vdW-DF2 that found a state over 0.1 eV lower (3% of a mean formation energy) in 6 of them, by at most 0.8 eV. The larger ones among them had had about 50 to 65 starts on PET-MAD, where later ones have 112."], "formation_energy_eV": {"reaction": "3 CH4(g) → CH3CH2CH2* + 2.5 H2(g)", "rev-vdW-DF2": 1.48, "r²SCAN+rVV10": 1.53, "optB88-vdW": 1.54, "RPBE": 2.51, "range": "1.03 eV, 58% of their mean size (0.06 eV without RPBE)", "signs": "agree"}, "in_rev-vdW-DF2": {"bonded": "C to 1 Al and 2 Co", "bonds_to_the_slab_Å": {"C1–Co(s)": [2.18, 2.19], "C1–Al(s)": [2.19]}, "own_bonds_Å": {"C1–C4": 1.55, "C4–C7": 1.53}, "bader_charge_e": -0.59, "bader_charges_e": {"C1": -0.63, "C4": 0.04, "C7": 0.03}, "work_function_eV": {"clean": 5.0, "with_it": 4.43}, "d_band_centre_of_the_bonded_atoms_when_clean_eV": -0.72, "largest_move_of_a_slab_atom_Å": 0.16, "wavenumbers_cm-1": "34 68 102 199 221 232 338 457 461 754 860 985 992 1016 1182 1192 1226 1274 1297 1356 1416 1443 1445 2532 2540 2901 2935 2936 3004 3008", "poses_and_their_eV_above_it_on_the_structures_mesh": [["C to 1 Al and 2 Co", 0.0], ["C to 1 Al and 2 Co; H to 1 Co (×2); C to 1 Co", 0.08], ["C to 1 Al and 2 Co; H to 1 Co (×2); C to 1 Co", 0.12]], "structure_Å": "C1 0.00 0.00 1.53; H2 0.04 -1.12 1.74; H3 1.07 0.33 1.74; C4 -0.85 0.61 2.67; H5 -1.90 0.28 2.58; H6 -0.88 1.71 2.58; C7 -0.31 0.21 4.05; H8 -0.92 0.64 4.85; H9 -0.31 -0.88 4.17; H10 0.72 0.56 4.17; Al(s) -1.25 0.88 -0.04; Co(s) 1.24 0.75 -0.10; Co(s) -0.30 -1.42 -0.10"}, "run_times": ["a search for a fragment's poses with the learned potential PET-MAD (74 atoms): 581 s on 16 vCPUs (AMD EPYC).", "relaxations with a learned potential, and not DFT (74 atoms): 13 s on one shared H100.", "rev-vdW-DF2 relaxation of a slab, 6 runs (64 to 74 atoms): 17 to 304 s each on 16 vCPUs (AMD EPYC).", "rev-vdW-DF2 single point on a slab, with a search for lower electronic states, 4 runs (64 to 74 atoms): 11 to 583 s each on 16 vCPUs (AMD EPYC).", "r²SCAN+rVV10 single point on a slab, with a search for lower electronic states, 2 runs (64 to 74 atoms): 66 to 132 s each on 16 vCPUs (AMD EPYC).", "optB88-vdW single point on a slab, with a search for lower electronic states, 2 runs (64 to 74 atoms): 23 to 57 s each on 16 vCPUs (AMD EPYC).", "RPBE single point on a slab, with a search for lower electronic states, 2 runs (64 to 74 atoms): 18 to 38 s each on 16 vCPUs (AMD EPYC).", "rev-vdW-DF2 force constants of an adsorbate by finite differences in the DFT code, 2 runs (74 atoms): 368 to 398 s each on 16 vCPUs (AMD EPYC)."]}